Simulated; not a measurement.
{"formula": "LaRu", "space_group": "Pnma", "property": "orbital make-up of the electronic states", "method": {"name": "r²SCAN, with Löwdin's projections of the states", "program": "our DFT code", "known_error": "In our tests on 61 crystals, our DFT code and VASP agreed within 0.05 eV on a centre and 1 point on a share nine times in ten, but another choice of orbitals often changes a share by 10 to 60% of itself, and typically moves a centre by 0.1 eV, or by 0.3 for an early metal's d and 0.7 for a metal's p."}, "notes": ["Our DFT code projects the states on free atoms' orbitals, made orthogonal by Löwdin's method, and our own script averages over energy, so counts and shares are approximate.", "A shell's centre is the mean energy of the middle 80% of its filled states, over all its element's atoms, and its marks are the means around their 10% and 90% points. Its count includes its share of the bonds, so a formally empty shell has one too.", "Energies are from the Fermi level, and states are counted down to −12 eV, or −17 for La 5d. A shell may have gaps between its marks, so its centre is a mean and needn't be a level. Weight in a distant band can pull a mark far out, and the centre too.", "Densities of states are of both spins, and are converged to about 5%, except beside narrow peaks and in dips. Those at the Fermi level are averaged over about 0.1 eV, so beside a steep edge they take in its tail.", "The rest of the states lies in shells that aren't named, such as most elements' outer s, or in no orbital, as between the atoms. Most metals' empty p shells aren't projected on, so their neighbours' counts and shares take in part of that weight.", "The d shell of La is wide enough to take in part of the neighbours' states, so its weight in the filled states and at the Fermi level can be too high.", "The f shell of La is empty in the free atom, so its count is mixed in from other states, and its weight in the filled states and at the Fermi level depends much on the projection."], "caution": "The crystal's structure or ground state is in some doubt; see the notes after the results.", "structure": {"cell": {"a": 8.571, "b": 4.453, "c": 5.374}, "sites": [["La", "4c", 0.1735, 0.25, 0.0551], ["Ru", "4c", 0.0244, 0.25, 0.5701]], "relaxed_in": "r²SCAN", "starting_structure": "a calculated one from the Alexandria database"}, "values": {"filled_shells": {"La 5d": {"electrons_per_atom": 2.1, "centre_eV": -1.94, "lower_mark_eV": -3.5, "upper_mark_eV": -0.5}, "La 4f": {"electrons_per_atom": 0.2, "centre_eV": -1.61, "lower_mark_eV": -3.2, "upper_mark_eV": -0.4}, "Ru 4d": {"electrons_per_atom": 7.3, "centre_eV": -2.38, "lower_mark_eV": -4.0, "upper_mark_eV": -0.9}}, "states_at_the_fermi_level_per_eV_per_atom": 0.52, "mean_states_per_eV_per_atom_in_ranges_from_the_fermi_level": {"−1.5 to 0 eV": 1.01, "−0.3 to 0 eV": 0.58, "0 to 0.3 eV": 0.92, "0 to 1.5 eV": 1.16}, "shares_at_the_fermi_level_percent": {"La 5d": 47, "Ru 4d": 36, "La 4f": 4, "the rest": 14}, "states_at_the_fermi_level_per_eV_per_atom_of_its_element": {"La 5d": 0.48, "La 4f": 0.037, "Ru 4d": 0.38}}, "ground_state": {"method": "r²SCAN", "program": "our DFT code", "energy_above_hull_meV_per_atom": 77, "magnetic_order": "none"}, "notes_on_the_results": {"notes": ["Within 1.5 eV of the Fermi level the density of states, per eV and atom and averaged over about 0.1 eV, is highest (1.64) at −1.15 eV. Within 1.5 eV of the Fermi level it is lowest (0.50) at −0.05 eV.", "The remaining notes are on the crystal's structure and ground state.", "The crystal lies 77 meV per atom above another structure of this formula, one from OQMD in space group P6_3/mmc."]}, "run_times": {"this_property": ["Our DFT code, r²SCAN single point with density of states (8 atoms, 224 k-points, 1,440-point k-mesh for the density of states): 17 s on 16 vCPUs (AMD EPYC)."]}}